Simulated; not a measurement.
{"formula": "KLiSeO3·2H2O", "space_group": "P1", "property": "orbital make-up of the electronic states", "method": {"name": "r²SCAN, with Löwdin's projections of the states", "program": "our DFT code", "known_error": "In our tests on 61 crystals, our DFT code and VASP agreed within 0.05 eV on a centre and 1 point on a share nine times in ten, but another choice of orbitals often changes a share by 10 to 60% of itself, and typically moves a centre by 0.1 eV, or by 0.3 for an early metal's d and 0.7 for a metal's p."}, "notes": ["Our DFT code projects the states on free atoms' orbitals, made orthogonal by Löwdin's method, and our own script averages over energy, so counts and shares are approximate.", "A shell's centre is the mean energy of the middle 80% of its filled states, over all its element's atoms, and its marks are the means around their 10% and 90% points. Its count includes its share of the bonds, so a formally empty shell has one too.", "What a shell has below the lowest energy that is counted, as in the 2s bands of N, O and F, is left out, so its count can be short.", "Energies are from the valence-band top, and states are counted down to −12 eV, or −17 for K 3p. A shell may have gaps between its marks, so its centre is a mean and needn't be a level. Weight in a distant band can pull a mark far out, and the centre too.", "The shares of the highest filled and the lowest empty state are means over any states that are degenerate with them. Those within 0.3 eV can differ, since a flatter band nearby can outweigh that state.", "These states are calculated without spin–orbit coupling, which would split Se 4p.", "The remaining notes are on the crystal's structure and ground state.", "The gap in r²SCAN is typically 20 to 30% too narrow, by our tests."], "caution": "Some of these results are doubtful; see the notes after them.", "values": {"filled_shells": {"K 3p": {"electrons_per_atom": 6.0, "centre_eV": -12.0, "lower_mark_eV": -12.1, "upper_mark_eV": -11.9}, "H 1s": {"electrons_per_atom": 0.4, "centre_eV": -6.95, "lower_mark_eV": -7.9, "upper_mark_eV": -4.1}, "Se 4p": {"electrons_per_atom": 2.2, "centre_eV": -4.4, "lower_mark_eV": -6.2, "upper_mark_eV": -1.2}, "O 2p": {"electrons_per_atom": 5.0, "centre_eV": -2.88, "lower_mark_eV": -6.8, "upper_mark_eV": -0.7}}, "shares_within_0.3_eV_of_the_valence_band_top_percent": {"O 2p": 72, "Se 4p": 13, "H 1s": 1, "the rest": 13}, "shares_within_0.3_eV_of_the_conduction_band_bottom_percent": {"Se 4p": 31, "O 2p": 19, "H 1s": 5, "the rest": 45}, "shares_of_the_highest_filled_state_percent": {"O 2p": 73, "Se 4p": 13, "H 1s": 1, "the rest": 13}, "shares_of_the_lowest_empty_state_percent": {"Se 4p": 32, "O 2p": 18, "H 1s": 9, "the rest": 41}}, "structure": {"cell": {"a": 4.567, "b": 5.741, "c": 6.188, "alpha": 68.04, "beta": 75.42, "gamma": 87.83}, "sites": [["K", "1a", 0, 0, 0], ["Li", "1a", 0.3081, 0.2144, 0.4127], ["H", "1a", 0.3908, 0.4469, -0.001], ["H", "1a", 0.6971, 0.2565, 0.6146], ["H", "1a", 0.7358, 0.4513, 0.0047], ["H", "1a", 0.7281, 0.004, 0.5885], ["Se", "1a", 0.2302, 0.6504, 0.5754], ["O", "1a", 0.0413, 0.4329, 0.5294], ["O", "1a", 0.0635, 0.922, 0.454], ["O", "1a", 0.0977, 0.5788, 0.8779], ["O", "1a", 0.5399, 0.3514, 0.0843], ["O", "1a", 0.5701, 0.1072, 0.6443]], "relaxed_in": "r²SCAN", "starting_structure": "a calculated one from the Alexandria database"}, "ground_state": {"method": "r²SCAN", "program": "our DFT code", "energy_above_hull_meV_per_atom": 7, "magnetic_order": "none"}, "notes_on_the_results": {"notes": ["The highest energy at which K 3p holds most of the states is −11.92 eV, and the next band begins 1.50 eV above that.", "The rest of the states lies in shells that aren't named, such as most elements' outer s, or in no orbital, as between the atoms. At the conduction-band bottom it is so large that the named shells are a poor description. Most metals' empty p shells aren't projected on, so their neighbours' counts and shares take in part of that weight."]}, "run_times": {"this_property": ["Our DFT code, r²SCAN single point with density of states (12 atoms, 150 k-points, 1,430-point k-mesh for the density of states): 68 s on 16 vCPUs (Intel Xeon)."]}}